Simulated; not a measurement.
{"material": "ZnS₀.₆₂₅Te₀.₃₇₅/In₀.₀₆₂₅Al₀.₁₂₅Ga₀.₈₁₂₅As on Ge(110)", "family": "junctions between semiconductors of different families", "design": {"substrate": "Ge", "face": "110", "first": "ZnS0.625Te0.375", "second": "In0.0625Al0.125Ga0.8125As"}, "junction": "ZnS₀.₆₂₅Te₀.₃₇₅/In₀.₀₆₂₅Al₀.₁₂₅Ga₀.₈₁₂₅As on Ge(110)", "substrate": "Ge", "face": "110", "method": "VASP. Each layer is strained to the substrate's lattice and relaxed in r²SCAN+rVV10. Its band edges are HSE06's, plus the shift that spin–orbit coupling gives the valence edge in r²SCAN. A superlattice of the two, relaxed in r²SCAN, lines them up. An alloy's conduction edge is the centre of its lowest unfolded valley. Its valence edge comes from the centre of its cell's three top levels, split again by the standard three-band formula, with its parents' calculated splitting under this strain and the cell's own strength of spin–orbit coupling.", "check_against_measurements": {"summary": "Against 14 measured junctions between families, the barrier for holes missed by 0.38 eV on average and by up to 0.75. Ten have germanium or its tin alloy as one side, six of them from one laboratory, and all ten steps came out too large in size. Only two join a III–V to a II–VI, and both came out about 0.2 eV too small. The other two, with silicon and copper chloride, came out 0.6 eV too small, and silicon-rich layers were left out of these rules after that was seen. Ten were measured on (001), where the offset depends on the interface's make-up, and all were calculated on (110). Barriers for electrons missed by 0.34 on average, their changes were no better than predicting none, and the gaps weren't scored.", "properties": {"barrier for holes": {"bar": "missed, with values 0.38 eV off on average against a bar of 0.34, though its error in a change is 0.17 where predicting no change has 0.49", "least_change_taken_as_resolved": "0.65 eV"}}, "failed": {"barrier for electrons": "an error in a change of 0.34 eV, against a bar of 0.17 and 0.33 for predicting no change"}}, "limits": "The atoms are at rest and the interfaces abrupt. Each layer is taken as coherent and uniform, whether or not it could be grown so. This method's gaps are mostly too small, by up to about 0.3 eV in cubic III–V compounds, 0.5 in cubic II–VI ones and 0.9 in ZnO, so it can close a narrow gap that is really open. Real interfaces between families mix and dope each other, which is left out. Against the centre of the top levels in cells of 256 atoms, in r²SCAN without spin–orbit coupling, an alloy's valence edge was mostly within 0.04 eV, but up to 0.12 too low in alloys of very unlike anions, whose highest, partly localised level lay up to 0.18 above it. The small cell also mixes the valleys, so the conduction edge can lie 0.3 eV above the cell's lowest level, and is then uncertain by about 0.1.", "definition": "A barrier is the step in energy that a carrier meets in passing from the first layer into the second, as the mean of the superlattice's two interfaces. For electrons it is the second layer's conduction edge less the first's, and for holes the first layer's valence edge less the second's.", "barriers_eV": {"HSE06": {"electrons": -0.066, "holes": -0.613}, "HSE06 with spin–orbit coupling": {"electrons": -0.066, "holes": -0.552}}, "alignment_as_calculated": "of type I, with both carriers in the second layer, though its smaller barrier is near enough to zero for the method's error to change the type", "first_layer": {"material": "ZnS0.625Te0.375", "cell": "one special quasirandom structure of 32 atoms", "unstrained_a_by_Vegards_law_A": 5.64, "mean_strain_in_plane_percent": 0.18, "strain_along_growth_axis_percent": -0.02, "mean_tensile_stress_in_plane_GPa": 0.4, "mean_bond_lengths_A": {"Zn–S": 2.366, "Zn–Te": 2.593}, "band_gap_eV": {"HSE06": 2.152, "HSE06 with spin–orbit coupling": 1.989}, "HSE06_valleys_above_conduction_edge_eV": {"Γ": [0.0], "L": [1.05, 1.05, 1.07, 1.07], "X": [1.13, 1.13, 1.1], "Δ": [1.24, 1.24, 1.19]}, "splitting_of_top_two_valence_bands_from_its_parents_under_this_strain_eV": 0.012, "small_cells_own_highest_level_above_the_valence_edge_eV": 0.193, "structure_before_relaxing": {"cell_A": [[7.99, 0.0, 0.0], [0.0, 11.3, 0.0], [0.0, 0.0, 7.968]], "symbols": ["Zn", "S", "Zn", "S", "Zn", "S", "Zn", "S", "Zn", "S", "Zn", "S", "Zn", "S", "Zn", "Te", "Zn", "S", "Zn", "S", "Zn", "S", "Zn", "Te", "Zn", "Te", "Zn", "Te", "Zn", "Te", "Zn", "Te"], "positions_A": [[0.0, 0.0, 0.996], [0.0, 1.412, 2.988], [1.998, 2.825, 2.988], [1.998, 4.238, 0.996], [0.0, 0.0, 4.98], [0.0, 1.412, 6.972], [1.998, 2.825, 6.972], [1.998, 4.238, 4.98], [0.0, 5.65, 0.996], [0.0, 7.062, 2.988], [1.998, 8.475, 2.988], [1.998, 9.888, 0.996], [0.0, 5.65, 4.98], [0.0, 7.062, 6.972], [1.998, 8.475, 6.972], [1.998, 9.888, 4.98], [3.995, 0.0, 0.996], [3.995, 1.412, 2.988], [5.993, 2.825, 2.988], [5.993, 4.238, 0.996], [3.995, 0.0, 4.98], [3.995, 1.412, 6.972], [5.993, 2.825, 6.972], [5.993, 4.238, 4.98], [3.995, 5.65, 0.996], [3.995, 7.062, 2.988], [5.993, 8.475, 2.988], [5.993, 9.888, 0.996], [3.995, 5.65, 4.98], [3.995, 7.062, 6.972], [5.993, 8.475, 6.972], [5.993, 9.888, 4.98]]}, "structure_after_relaxing": {"cell_A": [[7.99, 0.0, 0.0], [0.0, 11.3, 0.0], [0.0, 0.0, 7.974]], "symbols": ["Zn", "S", "Zn", "S", "Zn", "S", "Zn", "S", "Zn", "S", "Zn", "S", "Zn", "S", "Zn", "Te", "Zn", "S", "Zn", "S", "Zn", "S", "Zn", "Te", "Zn", "Te", "Zn", "Te", "Zn", "Te", "Zn", "Te"], "positions_A": [[0.14, 0.17, 0.997], [0.048, 1.508, 2.934], [1.973, 2.859, 2.976], [1.954, 4.151, 0.997], [0.009, 0.351, 4.984], [0.048, 1.508, 7.034], [1.973, 2.859, 6.992], [1.907, 4.127, 4.984], [0.026, 5.557, 0.997], [0.077, 6.962, 2.94], [1.852, 8.521, 2.818], [1.943, 9.991, 0.997], [0.148, 5.715, 4.984], [0.077, 6.962, 7.028], [1.852, 8.521, 7.15], [1.954, 9.971, 4.984], [3.831, 0.113, 0.997], [3.941, 1.51, 2.934], [6.009, 2.704, 2.83], [6.058, 4.146, 0.997], [3.974, 0.29, 4.984], [3.941, 1.51, 7.034], [6.009, 2.704, 7.138], [6.026, 4.158, 4.984], [4.012, 5.293, 0.997], [3.955, 6.987, 2.941], [6.178, 8.329, 2.994], [6.021, 9.968, 0.997], [3.787, 5.452, 4.984], [3.955, 6.987, 7.027], [6.178, 8.329, 6.974], [6.028, 9.986, 4.984]]}}, "second_layer": {"material": "In0.0625Al0.125Ga0.8125As", "cell": "one special quasirandom structure of 32 atoms", "unstrained_a_by_Vegards_law_A": 5.68, "mean_strain_in_plane_percent": -0.53, "strain_along_growth_axis_percent": 0.32, "mean_tensile_stress_in_plane_GPa": -0.9, "mean_bond_lengths_A": {"Al–As": 2.449, "Ga–As": 2.445, "In–As": 2.576}, "band_gap_eV": {"HSE06": 1.472, "HSE06 with spin–orbit coupling": 1.371}, "HSE06_valleys_above_conduction_edge_eV": {"Γ": [0.0], "L": [0.39, 0.39, 0.31, 0.3], "Δ": [0.54, 0.54, 0.49], "X": [0.55, 0.54, 0.5]}, "splitting_of_top_two_valence_bands_from_its_parents_under_this_strain_eV": 0.041, "small_cells_own_highest_level_above_the_valence_edge_eV": -0.003, "structure_before_relaxing": {"cell_A": [[7.99, 0.0, 0.0], [0.0, 11.3, 0.0], [0.0, 0.0, 8.058]], "symbols": ["In", "As", "Ga", "As", "Ga", "As", "Ga", "As", "Al", "As", "Ga", "As", "Ga", "As", "Al", "As", "Ga", "As", "Ga", "As", "Ga", "As", "Ga", "As", "Ga", "As", "Ga", "As", "Ga", "As", "Ga", "As"], "positions_A": [[0.0, 0.0, 1.007], [0.0, 1.412, 3.022], [1.998, 2.825, 3.022], [1.998, 4.238, 1.007], [0.0, 0.0, 5.036], [0.0, 1.412, 7.051], [1.998, 2.825, 7.051], [1.998, 4.238, 5.036], [0.0, 5.65, 1.007], [0.0, 7.062, 3.022], [1.998, 8.475, 3.022], [1.998, 9.888, 1.007], [0.0, 5.65, 5.036], [0.0, 7.062, 7.051], [1.998, 8.475, 7.051], [1.998, 9.888, 5.036], [3.995, 0.0, 1.007], [3.995, 1.412, 3.022], [5.993, 2.825, 3.022], [5.993, 4.238, 1.007], [3.995, 0.0, 5.036], [3.995, 1.412, 7.051], [5.993, 2.825, 7.051], [5.993, 4.238, 5.036], [3.995, 5.65, 1.007], [3.995, 7.062, 3.022], [5.993, 8.475, 3.022], [5.993, 9.888, 1.007], [3.995, 5.65, 5.036], [3.995, 7.062, 7.051], [5.993, 8.475, 7.051], [5.993, 9.888, 5.036]]}, "structure_after_relaxing": {"cell_A": [[7.99, 0.0, 0.0], [0.0, 11.3, 0.0], [0.0, 0.0, 8.059]], "symbols": ["In", "As", "Ga", "As", "Ga", "As", "Ga", "As", "Al", "As", "Ga", "As", "Ga", "As", "Al", "As", "Ga", "As", "Ga", "As", "Ga", "As", "Ga", "As", "Ga", "As", "Ga", "As", "Ga", "As", "Ga", "As"], "positions_A": [[0.002, 0.007, 1.008], [-0.0, 1.495, 3.112], [2.017, 2.853, 3.039], [1.996, 4.234, 1.007], [-0.001, 0.01, 5.033], [0.0, 1.492, 6.959], [2.017, 2.852, 7.034], [2.012, 4.26, 5.037], [-0.002, 5.653, 1.006], [-0.0, 7.057, 3.021], [2.011, 8.456, 3.044], [2.09, 9.798, 1.008], [-0.001, 5.657, 5.036], [0.001, 7.059, 7.052], [2.01, 8.457, 7.034], [1.997, 9.887, 5.038], [3.997, -0.003, 1.01], [3.997, 1.409, 3.022], [5.974, 2.852, 3.038], [5.994, 4.233, 1.008], [3.995, 0.005, 5.034], [3.995, 1.406, 7.052], [5.974, 2.851, 7.035], [5.979, 4.259, 5.036], [3.996, 5.645, 1.007], [3.995, 7.035, 3.035], [5.978, 8.454, 3.042], [5.906, 9.8, 1.008], [3.997, 5.655, 5.038], [3.992, 7.036, 7.039], [5.977, 8.452, 7.032], [5.992, 9.887, 5.037]]}}, "superlattice_before_relaxing": {"cell_A": [[7.99, 0.0, 0.0], [0.0, 11.3, 0.0], [0.0, 0.0, 32.066]], "symbols": ["Zn", "S", "Zn", "S", "Zn", "S", "Zn", "S", "Zn", "S", "Zn", "S", "Zn", "S", "Zn", "Te", "Zn", "S", "Zn", "S", "Zn", "S", "Zn", "Te", "Zn", "Te", "Zn", "Te", "Zn", "Te", "Zn", "Te", "Zn", "S", "Zn", "S", "Zn", "S", "Zn", "S", "Zn", "S", "Zn", "S", "Zn", "S", "Zn", "Te", "Zn", "S", "Zn", "S", "Zn", "S", "Zn", "Te", "Zn", "Te", "Zn", "Te", "Zn", "Te", "Zn", "Te", "In", "As", "Ga", "As", "Ga", "As", "Ga", "As", "Al", "As", "Ga", "As", "Ga", "As", "Al", "As", "Ga", "As", "Ga", "As", "Ga", "As", "Ga", "As", "Ga", "As", "Ga", "As", "Ga", "As", "Ga", "As", "In", "As", "Ga", "As", "Ga", "As", "Ga", "As", "Al", "As", "Ga", "As", "Ga", "As", "Al", "As", "Ga", "As", "Ga", "As", "Ga", "As", "Ga", "As", "Ga", "As", "Ga", "As", "Ga", "As", "Ga", "As"], "positions_A": [[0.14, 0.17, 0.997], [0.048, 1.508, 2.934], [1.973, 2.859, 2.976], [1.954, 4.151, 0.997], [0.009, 0.351, 4.984], [0.048, 1.508, 7.034], [1.973, 2.859, 6.992], [1.907, 4.127, 4.984], [0.026, 5.557, 0.997], [0.077, 6.962, 2.94], [1.852, 8.521, 2.818], [1.943, 9.991, 0.997], [0.148, 5.715, 4.984], [0.077, 6.962, 7.028], [1.852, 8.521, 7.15], [1.954, 9.971, 4.984], [3.831, 0.113, 0.997], [3.941, 1.51, 2.934], [6.009, 2.704, 2.83], [6.058, 4.146, 0.997], [3.974, 0.29, 4.984], [3.941, 1.51, 7.034], [6.009, 2.704, 7.138], [6.026, 4.158, 4.984], [4.012, 5.293, 0.997], [3.955, 6.987, 2.941], [6.178, 8.329, 2.994], [6.021, 9.968, 0.997], [3.787, 5.452, 4.984], [3.955, 6.987, 7.027], [6.178, 8.329, 6.974], [6.028, 9.986, 4.984], [0.14, 0.17, 8.971], [0.048, 1.508, 10.908], [1.973, 2.859, 10.95], [1.954, 4.151, 8.971], [0.009, 0.351, 12.958], [0.048, 1.508, 15.008], [1.973, 2.859, 14.966], [1.907, 4.127, 12.958], [0.026, 5.557, 8.971], [0.077, 6.962, 10.915], [1.852, 8.521, 10.792], [1.943, 9.991, 8.971], [0.148, 5.715, 12.958], [0.077, 6.962, 15.002], [1.852, 8.521, 15.124], [1.954, 9.971, 12.958], [3.831, 0.113, 8.971], [3.941, 1.51, 10.908], [6.009, 2.704, 10.804], [6.058, 4.146, 8.971], [3.974, 0.29, 12.958], [3.941, 1.51, 15.008], [6.009, 2.704, 15.112], [6.026, 4.158, 12.958], [4.012, 5.293, 8.971], [3.955, 6.987, 10.915], [6.178, 8.329, 10.968], [6.021, 9.968, 8.971], [3.787, 5.452, 12.958], [3.955, 6.987, 15.001], [6.178, 8.329, 14.948], [6.028, 9.986, 12.958], [0.002, 0.007, 16.956], [7.99, 1.495, 19.06], [2.017, 2.853, 18.987], [1.996, 4.234, 16.955], [7.99, 0.01, 20.982], [0.0, 1.492, 22.907], [2.017, 2.852, 22.983], [2.012, 4.26, 20.985], [7.988, 5.653, 16.954], [7.99, 7.057, 18.97], [2.011, 8.456, 18.992], [2.09, 9.798, 16.957], [7.989, 5.657, 20.985], [0.001, 7.059, 23.0], [2.01, 8.457, 22.982], [1.997, 9.887, 20.987], [3.997, 11.297, 16.959], [3.997, 1.409, 18.971], [5.974, 2.852, 18.987], [5.994, 4.233, 16.957], [3.995, 0.005, 20.983], [3.995, 1.406, 23.0], [5.974, 2.851, 22.983], [5.979, 4.259, 20.984], [3.996, 5.645, 16.956], [3.995, 7.035, 18.984], [5.978, 8.454, 18.991], [5.906, 9.8, 16.956], [3.997, 5.655, 20.986], [3.992, 7.036, 22.988], [5.977, 8.452, 22.981], [5.992, 9.887, 20.985], [0.002, 0.007, 25.015], [7.99, 1.495, 27.119], [2.017, 2.853, 27.046], [1.996, 4.234, 25.014], [7.99, 0.01, 29.04], [0.0, 1.492, 30.966], [2.017, 2.852, 31.042], [2.012, 4.26, 29.044], [7.988, 5.653, 25.013], [7.99, 7.057, 27.029], [2.011, 8.456, 27.051], [2.09, 9.798, 25.015], [7.989, 5.657, 29.044], [0.001, 7.059, 31.059], [2.01, 8.457, 31.041], [1.997, 9.887, 29.046], [3.997, 11.297, 25.018], [3.997, 1.409, 27.029], [5.974, 2.852, 27.046], [5.994, 4.233, 25.015], [3.995, 0.005, 29.042], [3.995, 1.406, 31.059], [5.974, 2.851, 31.042], [5.979, 4.259, 29.043], [3.996, 5.645, 25.015], [3.995, 7.035, 27.042], [5.978, 8.454, 27.049], [5.906, 9.8, 25.015], [3.997, 5.655, 29.045], [3.992, 7.036, 31.047], [5.977, 8.452, 31.039], [5.992, 9.887, 29.044]]}, "superlattice_after_relaxing": {"cell_A": [[7.99, 0.0, 0.0], [0.0, 11.3, 0.0], [0.0, 0.0, 32.066]], "symbols": ["Zn", "S", "Zn", "S", "Zn", "S", "Zn", "S", "Zn", "S", "Zn", "S", "Zn", "S", "Zn", "Te", "Zn", "S", "Zn", "S", "Zn", "S", "Zn", "Te", "Zn", "Te", "Zn", "Te", "Zn", "Te", "Zn", "Te", "Zn", "S", "Zn", "S", "Zn", "S", "Zn", "S", "Zn", "S", "Zn", "S", "Zn", "S", "Zn", "Te", "Zn", "S", "Zn", "S", "Zn", "S", "Zn", "Te", "Zn", "Te", "Zn", "Te", "Zn", "Te", "Zn", "Te", "In", "As", "Ga", "As", "Ga", "As", "Ga", "As", "Al", "As", "Ga", "As", "Ga", "As", "Al", "As", "Ga", "As", "Ga", "As", "Ga", "As", "Ga", "As", "Ga", "As", "Ga", "As", "Ga", "As", "Ga", "As", "In", "As", "Ga", "As", "Ga", "As", "Ga", "As", "Al", "As", "Ga", "As", "Ga", "As", "Al", "As", "Ga", "As", "Ga", "As", "Ga", "As", "Ga", "As", "Ga", "As", "Ga", "As", "Ga", "As", "Ga", "As"], "positions_A": [[0.141, 0.1, 1.004], [0.05, 1.461, 2.92], [1.984, 2.817, 2.936], [1.985, 4.154, 0.962], [0.015, 0.294, 4.957], [0.05, 1.448, 7.003], [1.978, 2.793, 6.969], [1.912, 4.063, 4.965], [0.014, 5.553, 0.97], [0.083, 6.877, 2.976], [1.858, 8.414, 2.788], [1.972, 9.876, 0.94], [0.155, 5.647, 5.005], [0.078, 6.906, 7.025], [1.861, 8.457, 7.106], [1.958, 9.906, 4.932], [3.845, 0.078, 1.047], [3.939, 1.458, 2.969], [5.997, 2.656, 2.762], [6.022, 4.14, 0.925], [3.978, 0.226, 4.997], [3.947, 1.448, 7.029], [6.011, 2.649, 7.086], [6.034, 4.094, 4.933], [4.013, 5.428, 0.768], [3.959, 6.9, 2.889], [6.182, 8.22, 2.99], [6.009, 9.887, 1.012], [3.794, 5.381, 4.947], [3.963, 6.924, 6.99], [6.182, 8.278, 6.956], [6.035, 9.924, 4.953], [0.144, 0.101, 8.926], [0.052, 1.451, 10.848], [1.978, 2.801, 10.908], [1.962, 4.096, 8.939], [0.002, 0.296, 12.887], [0.022, 1.521, 14.886], [2.014, 2.828, 14.978], [1.916, 4.056, 12.921], [0.027, 5.491, 8.958], [0.079, 6.897, 10.897], [1.855, 8.459, 10.746], [1.951, 9.927, 8.925], [0.139, 5.622, 12.916], [0.026, 6.938, 14.961], [1.858, 8.444, 15.076], [1.945, 9.907, 12.908], [3.84, 0.048, 8.957], [3.944, 1.445, 10.884], [6.009, 2.639, 10.754], [6.058, 4.087, 8.927], [3.983, 0.199, 12.914], [3.971, 1.409, 14.975], [5.968, 2.72, 15.135], [6.023, 4.078, 12.91], [4.017, 5.251, 8.956], [3.954, 6.924, 10.922], [6.181, 8.265, 10.98], [6.027, 9.896, 8.97], [3.796, 5.364, 12.961], [3.976, 6.952, 14.978], [6.143, 8.399, 15.087], [6.04, 9.916, 12.979], [-0.002, 0.08, 16.983], [7.984, 1.553, 19.097], [1.999, 2.911, 19.012], [1.971, 4.23, 16.962], [7.989, 0.056, 21.012], [-0.002, 1.555, 22.931], [2.009, 2.921, 23.005], [2.011, 4.328, 21.004], [7.997, 5.68, 16.944], [7.987, 7.136, 18.937], [2.002, 8.549, 19.019], [2.059, 9.869, 16.976], [7.989, 5.728, 20.97], [0.0, 7.118, 23.005], [2.005, 8.522, 23.027], [1.999, 9.947, 21.032], [3.985, 11.323, 16.949], [3.996, 1.478, 18.952], [5.985, 2.922, 19.056], [6.023, 4.235, 17.015], [3.991, 0.072, 20.978], [3.99, 1.478, 23.004], [5.975, 2.917, 23.023], [5.973, 4.334, 21.036], [3.991, 5.551, 17.173], [3.994, 7.124, 19.039], [5.983, 8.555, 19.017], [5.92, 9.863, 16.967], [3.991, 5.736, 21.028], [3.984, 7.102, 23.029], [5.974, 8.509, 23.008], [5.986, 9.948, 21.025], [0.001, 0.082, 25.052], [7.983, 1.552, 27.174], [2.012, 2.905, 27.076], [1.989, 4.291, 25.044], [7.995, 0.071, 29.105], [0.024, 1.468, 31.102], [1.992, 2.87, 31.012], [2.007, 4.332, 29.062], [7.987, 5.717, 25.027], [7.985, 7.123, 27.043], [2.011, 8.516, 27.086], [2.085, 9.869, 25.056], [7.998, 5.733, 29.07], [0.028, 7.064, 31.12], [1.991, 8.531, 31.091], [1.999, 9.947, 29.09], [3.993, 11.37, 25.028], [3.997, 1.469, 27.054], [5.972, 2.92, 27.091], [5.995, 4.293, 25.056], [3.99, 0.08, 29.085], [3.974, 1.463, 31.117], [6.001, 2.83, 31.026], [5.982, 4.331, 29.092], [3.992, 5.696, 25.032], [3.996, 7.098, 27.037], [5.974, 8.527, 27.037], [5.905, 9.877, 25.019], [3.986, 5.741, 29.042], [3.962, 7.073, 31.055], [5.994, 8.398, 30.915], [5.991, 9.951, 29.03]]}, "run_times": ["r²SCAN+rVV10 relaxation of a strained layer in VASP, 2 runs (32 atoms): 1,982 to 2,589 s each on 16 vCPUs (AMD EPYC).", "r²SCAN and HSE06 levels of a strained layer in VASP, 2 runs (32 atoms): 1,275 to 2,243 s each on 16 vCPUs (AMD EPYC).", "r²SCAN levels of a strained layer, without and with spin–orbit coupling, in VASP, 2 runs (32 atoms): 606 to 814 s each on 16 vCPUs (AMD EPYC).", "r²SCAN relaxation of the superlattice in VASP (128 atoms): 3,406 s on 60 vCPUs (Intel Xeon)."]}